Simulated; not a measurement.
{"material": "amorphous SiO₂/largely crystalline HfO₂ with an oxide layer of 75% Sc and 25% Bi", "family": "dipole layers between amorphous silica and largely crystalline hafnia", "design": {"dopant": "Bi", "codopant": "Sc", "share": 75}, "added_cations_1e14_per_cm2": {"Bi": 1.81, "Sc": 5.44}, "method": "Learned potentials made this structure. NEP89 quenched the two films, and PET-MAD relaxed them, and then, with every mass set to 25 u, melted the middle of the stack at 5000 K, held it at 3200 K for 4.5 ps, cooled it to 1400 K in 9 ps and then to 100 K, and relaxed it. r²SCAN at 500 eV (PAW, Γ point, dipole correction) then relaxed it for up to 12 steps, towards 0.12 eV/Å. Atoms tagged 0 stayed where the potentials put them, and those tagged 2 moved as one body. The undoped stacks' and crystalline oxides' values were calculated beforehand in the DFT code, with the same PAW files. A threshold shift is the vacuum step of a blank, which is the same stack with a layer of HfO₂, less this stack's.", "check_against_measurements": "This method missed its check: for six elements, differences between mean shifts were 0.32 V off, where 0.25 was allowed and predicting no change gives 0.44. That supports a large change's direction, and not its size. The other quantities are unchecked. No measured shift was compared for Bi. Measured with Sc alone, in other stacks: −0.05 V for a whole film of its oxide, with fixed charge taken out (Adachi et al., ECS Transactions 11(4), 157, 2007).", "limits": "There is no silicon channel, gate metal or fixed charge, and the layer was put at the interface by hand. The potentials have no explicit long-range electrostatics. PET-MAD's energies favour large dipoles more than r²SCAN's do, so it probably exaggerates differences between layers. The slab's free faces can set its gap. The melt's height is fixed by an assumed volume for each oxide, which the added thickness mostly repeats.", "note": "This is one small glass. Its step scatters from glass to glass by 0.6 to 1.2 V, depending on the layer, so only the mean of many is a prediction. A state's shares are as the DFT code divides it among the atoms, and another division would give other shares.", "zero_of_the_shifts": "The blank only adds HfO₂ to HfO₂, which should shift nothing, yet its vacuum step lies 0.26 ± 0.05 V from that of the stack with no layer, for an unknown cause. So the zero of these shifts is unsure by about that much, and those from the blank were mostly more negative than the measured ones.", "threshold_shift_of_all_cells_V": {"mean": -0.292, "standard_error": 0.066, "cells": 126, "mean_from_the_stack_with_no_layer": -0.022}, "r2SCAN": {"vacuum_step_hafnia_less_silica_eV": -1.288, "slab_gap_eV": 4.059, "highest_filled_state_shares": {"Si": 0.01, "O": 0.75, "Hf": 0.01, "Bi": 0.21, "Sc": 0.01}, "lowest_empty_state_shares": {"Si": 0.0, "O": 0.38, "Hf": 0.08, "Bi": 0.4, "Sc": 0.13}, "threshold_shift_V": -0.854, "largest_force_left_eV_per_angstrom": 0.049, "dopants": {"Bi": {"effective_coordination_number": 3.22, "oxygen_bond_angstrom": 2.146, "share_of_its_oxygens_on_Si": 0.17, "share_of_its_oxygens_on_Hf": 0.5}, "Sc": {"effective_coordination_number": 4.89, "oxygen_bond_angstrom": 2.072, "share_of_its_oxygens_on_Si": 0.56, "share_of_its_oxygens_on_Hf": 0.6}}, "Si_O_Si_bridges": 41, "oxygens_on_one_Si": 14, "O_O_bonds": 0}, "structure_from_the_learned_potentials": {"cell_angstrom": [10.5, 10.5, 29.0], "elements": "Si Si O O O Si O Si Si O O Si O O Si O O O O O O Si O O Si Si Si Si O O O Si O O O O Si O Si O O O O O Si O O O Si O O Si O Si O O Si O O O Si O Si O O O O O Si O Si O Hf O Hf O O O O O O O O O Hf Hf Hf Hf O O O O O O O Hf Hf Hf O O O O O Hf Hf O O O O Hf O Hf O O O Hf O Hf Hf O Hf O O Hf O O O O Hf Hf Hf O Hf O O O O O Hf O Hf O O O Bi Sc O Sc O Sc O O O Bi Sc O O O O Sc O O O Sc", "tags": "11010011101110000100101101000010011000100000001101111100010111110011101111111111112121212122211211222122222122221212212212121221212111212111122211111111111111111111", "positions_angstrom": [[0.965, 3.153, 16.379], [5.637, 7.465, 9.539], [6.332, 1.3, 5.244], [3.66, 1.415, 12.457], [5.314, 8.679, 8.451], [4.929, 1.329, 6.097], [6.828, 1.205, 13.163], [7.39, 3.505, 10.461], [1.661, 9.222, 12.209], [9.841, 3.925, 6.971], [7.431, 1.858, 10.606], [9.899, 7.34, 12.09], [0.567, 3.477, 11.611], [1.359, 10.039, 5.49], [8.41, 9.022, 7.438], [3.289, 8.158, 5.67], [5.456, 6.79, 6.467], [5.876, 3.908, 10.914], [3.045, 9.826, 7.683], [9.927, 9.384, 7.009], [4.385, 6.546, 10.044], [8.284, 3.799, 7.432], [2.746, 2.505, 10.439], [0.119, 8.799, 12.106], [10.483, 0.13, 6.135], [2.053, 6.453, 12.638], [7.74, 1.018, 6.018], [6.879, 6.454, 7.161], [4.402, 2.863, 6.177], [0.426, 1.409, 7.005], [1.934, 10.411, 11.145], [3.821, 6.833, 6.45], [3.861, 0.31, 5.407], [9.559, 3.923, 13.924], [2.73, 5.615, 19.893], [8.003, 7.577, 6.833], [0.567, 2.962, 7.397], [3.082, 6.84, 7.928], [1.439, 3.516, 10.247], [7.867, 2.301, 7.004], [8.279, 9.181, 9.03], [9.19, 0.723, 5.264], [6.716, 6.516, 8.781], [3.444, 5.372, 5.823], [4.472, 10.071, 8.456], [1.948, 3.514, 6.822], [9.293, 1.728, 12.445], [4.181, 0.21, 9.949], [2.856, 9.693, 6.053], [0.573, 6.206, 11.919], [8.466, 4.083, 11.55], [3.33, 5.73, 9.1], [6.388, 8.213, 10.752], [9.626, 3.34, 12.421], [8.104, 3.951, 9.024], [0.556, 2.949, 9.015], [3.469, 4.04, 6.773], [2.586, 7.879, 11.984], [7.447, 10.14, 6.8], [3.051, 5.183, 12.624], [7.897, 1.055, 11.943], [1.553, 6.876, 14.172], [5.928, 1.795, 14.387], [5.054, 6.345, 14.744], [3.98, 4.497, 8.278], [5.157, 0.792, 7.631], [2.1, 5.007, 9.904], [8.078, 9.992, 11.565], [3.154, 0.968, 10.978], [7.414, 4.981, 6.736], [7.924, 8.75, 10.545], [8.857, 7.468, 10.873], [7.775, 4.631, 19.642], [9.743, 0.494, 19.662], [8.046, 10.014, 19.702], [8.02, 6.394, 18.54], [6.21, 0.494, 19.843], [1.394, 3.436, 17.954], [9.627, 3.862, 20.07], [6.245, 8.111, 16.648], [6.266, 8.461, 20.013], [4.632, 0.618, 17.908], [2.659, 9.564, 23.748], [6.207, 3.163, 20.075], [2.657, 2.88, 22.222], [1.294, 8.588, 15.545], [6.156, 8.129, 22.228], [9.705, 7.504, 18.139], [4.407, 6.726, 21.742], [4.443, 3.19, 18.079], [9.658, 9.56, 23.753], [7.907, 9.248, 21.935], [2.656, 1.504, 23.695], [10.408, 10.008, 15.793], [2.802, 0.45, 19.847], [4.409, 0.215, 23.32], [2.533, 7.188, 18.588], [9.767, 0.523, 17.316], [2.657, 6.754, 23.698], [0.907, 9.247, 21.932], [0.91, 6.726, 21.741], [1.095, 0.768, 18.082], [0.907, 3.997, 21.93], [6.157, 2.881, 22.222], [7.908, 0.213, 23.321], [2.655, 4.312, 23.749], [7.906, 6.728, 21.742], [2.68, 3.118, 20.101], [4.406, 1.476, 21.738], [7.908, 5.464, 23.321], [0.91, 1.476, 21.737], [9.658, 2.88, 22.222], [7.859, 1.003, 17.985], [6.159, 4.309, 23.751], [8.628, 9.206, 17.913], [4.407, 5.464, 23.323], [7.909, 1.476, 21.738], [6.007, 7.176, 18.468], [0.908, 5.463, 23.32], [9.658, 6.751, 23.695], [1.006, 9.972, 19.744], [4.408, 3.998, 21.934], [6.004, 5.647, 19.869], [9.658, 8.13, 22.226], [0.933, 4.592, 15.705], [4.41, 9.25, 21.931], [9.657, 1.5, 23.691], [1.029, 8.66, 18.135], [2.658, 8.13, 22.225], [4.493, 9.925, 19.798], [0.908, 0.215, 23.318], [4.358, 5.942, 17.971], [4.373, 4.467, 19.614], [1.886, 9.758, 13.729], [6.157, 9.558, 23.756], [2.573, 7.192, 16.542], [9.658, 4.31, 23.749], [4.306, 8.53, 18.317], [6.204, 2.01, 18.347], [0.628, 6.108, 18.68], [1.037, 4.424, 19.697], [6.158, 1.498, 23.69], [7.908, 3.998, 21.932], [6.155, 6.749, 23.697], [3.522, 5.448, 15.769], [4.74, 9.638, 16.542], [7.493, 3.705, 17.906], [8.235, 3.574, 15.95], [8.086, 5.52, 15.581], [2.971, 0.811, 14.533], [2.618, 8.466, 20.177], [5.049, 3.078, 13.915], [9.662, 8.444, 20.117], [6.969, 7.155, 14.81], [4.339, 3.605, 12.164], [2.14, 2.172, 15.81], [2.897, 9.816, 15.976], [10.216, 7.305, 16.19], [6.814, 2.26, 15.672], [2.794, 1.847, 18.333], [9.95, 2.462, 16.451], [4.971, 0.564, 14.954], [9.145, 7.034, 13.463], [10.122, 5.819, 14.754]]}, "structure_after_r2SCAN": {"cell_angstrom": [10.5, 10.5, 29.0], "elements": "Si Si O O O Si O Si Si O O Si O O Si O O O O O O Si O O Si Si Si Si O O O Si O O O O Si O Si O O O O O Si O O O Si O O Si O Si O O Si O O O Si O Si O O O O O Si O Si O Hf O Hf O O O O O O O O O Hf Hf Hf Hf O O O O O O O Hf Hf Hf O O O O O Hf Hf O O O O Hf O Hf O O O Hf O Hf Hf O Hf O O Hf O O O O Hf Hf Hf O Hf O O O O O Hf O Hf O O O Bi Sc O Sc O Sc O O O Bi Sc O O O O Sc O O O Sc", "tags": "11010011101110000100101101000010011000100000001101111100010111110011101111111111112121212122211211222122222122221212212212121221212111212111122211111111111111111111", "positions_angstrom": [[1.674, 3.136, 16.204], [5.679, 7.486, 9.549], [6.332, 1.3, 5.244], [3.943, 1.559, 12.333], [5.314, 8.679, 8.451], [4.929, 1.329, 6.097], [7.315, 1.385, 13.153], [7.596, 3.457, 10.492], [1.965, 9.282, 12.129], [9.841, 3.925, 6.971], [7.682, 1.814, 10.558], [10.228, 7.39, 12.006], [0.86, 3.502, 11.598], [1.359, 10.039, 5.49], [8.41, 9.022, 7.438], [3.289, 8.158, 5.67], [5.456, 6.79, 6.467], [6.121, 3.888, 10.993], [3.045, 9.826, 7.683], [9.927, 9.384, 7.009], [4.441, 6.54, 10.028], [8.284, 3.799, 7.432], [2.874, 2.508, 10.236], [0.415, 8.858, 12.076], [10.483, 0.13, 6.135], [2.404, 6.528, 12.446], [7.74, 1.018, 6.018], [6.879, 6.454, 7.161], [4.402, 2.863, 6.177], [0.426, 1.409, 7.005], [2.096, 10.555, 11.146], [3.821, 6.833, 6.45], [3.861, 0.31, 5.407], [9.938, 3.803, 13.875], [3.639, 5.611, 19.679], [8.003, 7.577, 6.833], [0.567, 2.962, 7.397], [3.082, 6.84, 7.928], [1.57, 3.514, 10.155], [7.867, 2.301, 7.004], [8.279, 9.181, 9.03], [9.19, 0.723, 5.264], [6.716, 6.516, 8.781], [3.444, 5.372, 5.823], [4.472, 10.071, 8.456], [1.948, 3.514, 6.822], [9.693, 1.637, 12.262], [4.312, 0.203, 9.948], [2.856, 9.693, 6.053], [0.909, 6.289, 11.755], [8.73, 3.997, 11.547], [3.372, 5.748, 9.088], [6.504, 8.17, 10.763], [9.94, 3.26, 12.359], [8.104, 3.951, 9.024], [0.556, 2.949, 9.015], [3.469, 4.04, 6.773], [2.882, 7.964, 11.762], [7.447, 10.14, 6.8], [3.376, 5.247, 12.435], [8.235, 1.036, 11.87], [1.967, 6.952, 13.979], [6.416, 1.847, 14.408], [5.661, 5.953, 14.496], [3.98, 4.497, 8.278], [5.157, 0.792, 7.631], [2.118, 5.029, 9.819], [8.237, 9.948, 11.582], [3.325, 1.076, 10.906], [7.414, 4.981, 6.736], [8.038, 8.718, 10.554], [9.062, 7.508, 10.89], [8.66, 4.578, 19.453], [10.615, 0.448, 19.48], [8.874, 10.02, 19.535], [8.911, 6.337, 18.371], [7.056, 0.503, 19.648], [2.228, 3.453, 17.737], [10.531, 3.836, 19.876], [6.964, 8.002, 16.357], [7.18, 8.455, 19.795], [5.459, 0.571, 17.704], [3.583, 9.552, 23.538], [7.089, 3.146, 19.868], [3.581, 2.868, 22.013], [1.996, 8.509, 15.435], [7.08, 8.117, 22.018], [10.549, 7.482, 18.037], [5.331, 6.714, 21.532], [5.289, 3.188, 17.87], [10.583, 9.548, 23.543], [8.831, 9.236, 21.726], [3.58, 1.492, 23.485], [11.144, 9.956, 15.658], [3.686, 0.445, 19.659], [5.333, 0.203, 23.11], [3.406, 7.169, 18.378], [10.593, 0.502, 17.175], [3.582, 6.743, 23.488], [1.832, 9.236, 21.722], [1.834, 6.715, 21.531], [1.951, 0.756, 17.901], [1.831, 3.986, 21.72], [7.081, 2.869, 22.013], [8.832, 0.202, 23.111], [3.579, 4.301, 23.539], [8.83, 6.716, 21.532], [3.573, 3.112, 19.889], [5.33, 1.465, 21.529], [8.832, 5.452, 23.111], [1.834, 1.464, 21.527], [10.582, 2.868, 22.012], [8.705, 0.979, 17.812], [7.083, 4.297, 23.542], [9.408, 9.15, 17.784], [5.331, 5.452, 23.114], [8.833, 1.464, 21.528], [6.928, 7.147, 18.248], [1.832, 5.452, 23.11], [10.582, 6.739, 23.486], [1.895, 9.953, 19.545], [5.332, 3.986, 21.725], [6.901, 5.643, 19.666], [10.582, 8.118, 22.017], [1.571, 4.535, 15.453], [5.335, 9.238, 21.721], [10.582, 1.488, 23.481], [1.894, 8.64, 17.911], [3.583, 8.119, 22.016], [5.368, 9.909, 19.588], [1.832, 0.203, 23.109], [5.271, 5.904, 17.768], [5.278, 4.453, 19.423], [2.41, 9.732, 13.619], [7.081, 9.546, 23.547], [3.378, 7.071, 16.328], [10.582, 4.299, 23.54], [5.187, 8.482, 18.136], [7.044, 1.988, 18.096], [1.506, 6.104, 18.522], [1.93, 4.421, 19.503], [7.083, 1.486, 23.48], [8.832, 3.986, 21.723], [7.079, 6.738, 23.488], [4.298, 5.193, 15.79], [5.457, 9.56, 16.341], [8.355, 3.67, 17.731], [8.913, 3.532, 15.749], [8.67, 5.499, 15.483], [3.557, 0.752, 14.392], [3.502, 8.456, 19.965], [5.399, 3.04, 14.001], [10.606, 8.426, 19.94], [7.486, 6.986, 14.513], [4.654, 3.659, 12.26], [2.832, 2.151, 15.622], [3.612, 9.732, 15.808], [10.935, 7.237, 16.084], [7.322, 2.284, 15.696], [3.642, 1.832, 18.138], [10.683, 2.428, 16.322], [5.566, 0.512, 14.82], [9.604, 6.979, 13.415], [10.709, 5.818, 14.666]]}, "run_times": ["melt and quench of 2 cells with the learned potential PET-MAD, 64 runs (164 atoms): 3,296 to 5,388 s each on 4 vCPUs (AMD EPYC).", "r²SCAN relaxation, 126 runs (164 atoms): 92 to 1,962 s each on 16 vCPUs (AMD EPYC, Intel Xeon).", "HSE06 single point, 4 runs (164 atoms): 405 to 858 s each on 16 vCPUs (AMD EPYC, Intel Xeon)."]}